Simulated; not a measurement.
{"formula": "Sc2OSe2", "space_group": "C2/m", "property": "phonon spectrum", "method": {"name": "harmonic phonons by finite displacements in r²SCAN", "program": "The DFT code for the forces and phonopy 4.13 for the interpolation, with our own scripts for the force constants and sums", "known_error": "In our tests of r²SCAN on insulators without moments, the highest optical frequency at Γ, without any longitudinal shift, was typically 1.3% from the measured one (91 crystals) and the entropy at 298 K 1.2% (62), with nine in ten within about 6 and 4%, but one soft polar mode was 30% too low."}, "notes": ["The force constants are from frozen waves at 6 distinct wavevectors, on a superlattice that is at least 10 Å across.", "The LO–TO splitting is from Born charges and ε∞ found by perturbation theory with r²SCAN.", "The optical frequencies at Γ are without the shift of the longitudinal modes.", "The sums over the modes are given whether or not the crystal survives to each temperature, and leave out anharmonicity and thermal expansion.", "An instability between the calculated wavevectors could be missed, as could a weak one to a uniform strain.", "The Debye temperature is that of a Debye spectrum with the same mean frequency, and can lie far from the usual one, which rests on the sound waves.", "The dispersion's lines are in the reciprocal axes of the conventional cell, and run from Γ up to the wave that doubles the primitive cell. A point with * is interpolated, which is least sure for the lowest branches, and can make a real mode imaginary. At ζ = 0 the longitudinal modes have their shift for that direction.", "Wavevectors q are in the reciprocal axes of the conventional cell.", "The remaining notes are on the crystal's structure and ground state.", "The gap in r²SCAN is typically 20 to 30% too narrow, by our tests."], "structure": {"cell": {"a": 11.836, "b": 5.41, "c": 7.361, "beta": 120.63}, "sites": [["Sc", "4i", 0.0246, 0, 0.3163], ["Sc", "4i", 0.3079, 0, 0.8802], ["O", "4i", 0.1269, 0, 0.6318], ["Se", "4i", 0.1805, 0, 0.1093], ["Se", "4i", 0.4601, 0, 0.7164]], "relaxed_in": "r²SCAN", "starting_structure": "a calculated one from the Alexandria database"}, "values": {"has_imaginary_modes": false, "highest_frequency_cm-1": 692, "optical_frequencies_at_gamma_cm-1": [95, 99, 113, 115, 117, 124, 136, 138, 146, 152, 170, 183, 189, 199, 200, 212, 213, 233, 249, 258, 277, 325, 372, 413, 480, 557, 647], "highest_longitudinal_frequency_at_gamma_cm-1": 692, "frequencies_at_zone_boundary_cm-1": {"q = (1, 0, 1/2)": [49, 72, 77, 90, 94, 107, 109, 119, 120, 122, 134, 150, 150, 176, 189, 193, 200, 203, 208, 216, 231, 235, 269, 277, 330, 377, 410, 541, 563, 656], "q = (0, 0, 1/2)": [50, 54, 88, 96, 97, 105, 113, 115, 117, 122, 141, 153, 156, 171, 192, 194, 198, 212, 213, 214, 233, 239, 269, 278, 327, 376, 412, 476, 657, 668], "q = (1, 0, 0)": [77, 87, 88, 92, 93, 95, 97, 116, 118, 124, 131, 137, 165, 167, 178, 194, 200, 201, 206, 218, 231, 250, 277, 278, 327, 381, 414, 490, 580, 690], "q = (1/2, 1/2, 0)": [78, 86, 95, 100, 115, 123, 130, 141, 144, 153, 171, 175, 181, 182, 184, 189, 201, 203, 207, 225, 252, 253, 292, 315, 348, 382, 414, 478, 569, 645], "q = (1/2, 1/2, 1/2)": [79, 87, 99, 104, 105, 125, 134, 136, 140, 156, 171, 178, 178, 181, 181, 195, 198, 203, 222, 222, 249, 257, 296, 327, 329, 380, 410, 479, 569, 650]}, "dispersion_cm-1": {"(ζ, 0, 0)": {"ζ = 0": [0, 0, 0, 95, 99, 113, 116, 117, 124, 138, 145, 152, 155, 183, 189, 189, 199, 200, 212, 213, 233, 259, 261, 277, 330, 372, 413, 505, 647, 649], "ζ = 1/2*": [47, 50, 78, 96, 97, 106, 110, 117, 119, 129, 137, 145, 166, 169, 178, 191, 200, 208, 216, 222, 232, 241, 263, 278, 333, 376, 412, 502, 603, 677], "ζ = 1": [77, 87, 88, 92, 93, 95, 97, 116, 118, 124, 131, 137, 165, 167, 178, 194, 200, 201, 206, 218, 231, 250, 277, 278, 327, 381, 414, 490, 580, 690]}, "(0, ζ, 0)": {"ζ = 0": [0, 0, 0, 95, 99, 113, 115, 117, 124, 136, 138, 146, 152, 170, 183, 189, 200, 211, 212, 233, 249, 251, 259, 325, 366, 372, 413, 480, 557, 647], "ζ = 1/2*": [68, 76, 101, 101, 120, 128, 130, 136, 143, 153, 168, 173, 175, 184, 187, 197, 198, 204, 210, 216, 235, 282, 289, 323, 338, 386, 415, 473, 561, 653], "ζ = 1": [77, 87, 88, 92, 93, 95, 97, 116, 118, 124, 131, 137, 165, 167, 178, 194, 200, 201, 206, 218, 231, 250, 277, 278, 327, 381, 414, 490, 580, 690]}, "(0, 0, ζ)": {"ζ = 0": [0, 0, 0, 95, 99, 113, 117, 117, 124, 137, 138, 150, 152, 183, 189, 194, 199, 200, 212, 213, 233, 258, 259, 277, 325, 372, 413, 481, 647, 686], "ζ = 1/4*": [32, 34, 59, 95, 101, 109, 113, 118, 122, 126, 143, 148, 154, 182, 191, 191, 199, 206, 212, 213, 233, 252, 264, 278, 325, 375, 412, 478, 650, 678], "ζ = 1/2": [50, 54, 88, 96, 97, 105, 113, 115, 117, 122, 141, 153, 156, 171, 192, 194, 198, 212, 213, 214, 233, 239, 269, 278, 327, 376, 412, 476, 657, 668]}}, "density_of_states": {"bin_width_cm-1": 40, "percent_of_modes": [1, 5, 16, 18, 16, 14, 7, 3, 4, 3, 3, 1, 2, 0, 3, 1, 3, 0]}, "mean_frequency_cm-1": 229, "mean_frequency_by_element_cm-1": {"Sc": 226, "O": 408, "Se": 142}, "debye_temperature_of_the_mean_frequency_K": 439, "widest_gap_cm-1": 58, "branch_groups": [{"branches": 26, "range_cm-1": [0, 387], "kinetic_energy_percent": {"Se": 46, "Sc": 44}}, {"branches": 1, "range_cm-1": [408, 415], "kinetic_energy_percent": {"O": 85, "Sc": 15}}, {"branches": 3, "range_cm-1": [473, 692], "kinetic_energy_percent": {"O": 87, "Sc": 12}}], "zero_point_energy_meV_per_atom": 42.6, "vibrational_free_energy_meV_per_atom": {"50 K": 42, "100 K": 39, "200 K": 24, "298 K": -1, "600 K": -118, "1000 K": -331}, "vibrational_entropy_J_per_K_mol_atoms": {"50 K": 2.3, "100 K": 8.6, "200 K": 20.1, "298 K": 28.4, "600 K": 44.7, "1000 K": 57.2}, "isochoric_heat_capacity_J_per_K_mol_atoms": {"50 K": 5.4, "100 K": 13.0, "200 K": 19.6, "298 K": 22.1, "600 K": 24.1, "1000 K": 24.6}, "isochoric_specific_heat_at_298_K_J_per_g_K": 0.418, "mean_on_site_force_constant_N_per_m": {"Sc": 165, "O": 186, "Se": 106}, "rms_displacement_along_one_axis_at_298_K_Å": {"Sc": 0.088, "O": 0.093, "Se": 0.088}, "rms_displacement_along_one_axis_at_0_K_Å": {"Sc": 0.046, "O": 0.059, "Se": 0.042}, "rms_displacement_by_axis_at_298_K_Å": {"Sc": {"a": 0.087, "b": 0.087, "c": 0.089}, "O": {"a": 0.087, "b": 0.105, "c": 0.09}, "Se": {"a": 0.09, "b": 0.075, "c": 0.09}}}, "ground_state": {"method": "r²SCAN", "program": "dft", "energy_above_hull_meV_per_atom": 44, "magnetic_order": "none"}, "notes_on_the_results": {"notes": ["The zone's boundary is listed only where a wave doubles the cell. The softest mode there has 66% of its kinetic energy on Se and 29% on Sc. Se moves furthest."]}, "run_times": {"this_property": ["r²SCAN single point, 21 runs (10 atoms, 144 k-points): 23 to 45 s each on 4 vCPUs (AMD EPYC), summing to 14 min.", "r²SCAN single point, 62 runs (20 atoms, 72 k-points): 12 to 29 s each on 16 vCPUs (AMD EPYC), summing to 21 min.", "r²SCAN DFPT permittivity and Born charges with their ground state (10 atoms, 72 k-points, further k-points of its own for the field's response): 97 s on 4 vCPUs (AMD EPYC).", "phonopy, phonon spectrum and thermal properties from given force constants (10 atoms): 4 s on 4 vCPUs (AMD EPYC).", "phonopy, phonon density of states from given force constants (10 atoms): 3 s on 4 vCPUs (AMD EPYC).", "phonopy, phonon dispersion from given force constants (10 atoms): 1 s on 4 vCPUs (AMD EPYC).", "Together these used 6.6 vCPU-hours."]}}